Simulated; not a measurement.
{"formula": "CaGdO2", "space_group": "R-3m", "property": "plasma frequency and Fermi velocity", "method": {"name": "r²SCAN", "program": "The DFT code and BoltzTraP2 26.3.1", "known_error": "In our tests on 28 metals, its plasma frequencies missed the measured ones by 13% in the median and were mostly too high, most of all in the magnets Fe and FeSn, at 1.7 and 2.6 times the measured."}, "notes": ["BoltzTraP2 interpolated the bands from 712 irreducible k-points. The sums over the Fermi surface are at 300 K, without spin–orbit coupling, averaged over magnetic domains. The plasma frequency is Drude's, unscreened. All electrons are taken to have one mean free path λ, which isn't calculated. Correlations that make electrons heavier are left out.", "These are the figures of the magnetic order that is given, and can change much with that order.", "The remaining notes are on the crystal's structure and ground state.", "Without a U, r²SCAN can turn an insulating oxide or halide with moments into a metal.", "r²SCAN can choose the wrong magnetic order in a metal."], "caution": "The crystal's structure or ground state is in some doubt; see the notes after the results.", "values": {"plasma_frequency_eV": 3.42, "rms_fermi_velocity_1e5_m_per_s": 4.94, "resistivity_times_mean_free_path_1e-16_ohm_m2": 22.3, "lowest_plasma_frequency_eV": 2.51, "highest_plasma_frequency_eV": 3.79, "resistivity_times_mean_free_path_along_best_axis_1e-16_ohm_m2": 18.3, "resistivity_times_mean_free_path_along_worst_axis_1e-16_ohm_m2": 39.1}, "structure": {"cell": {"a": 3.387, "c": 17.025}, "sites": [["Ca", "3a", 0, 0, 0], ["Gd", "3b", 0, 0, 0.5], ["O", "6c", 0, 0, 0.2521]], "relaxed_in": "r²SCAN", "starting_structure": "a calculated one from the Alexandria database"}, "ground_state": {"method": "r²SCAN", "program": "dft", "energy_above_hull_meV_per_atom": 111, "magnetic_order": "antiferromagnetic"}, "notes_on_the_results": {"notes": ["The plasma frequency is 3.79 eV in the ab plane and 2.51 along c, with a root mean square of 3.42. On their own k-mesh, these sums have 0.26 states per eV and atom at the Fermi level.", "The resistivity times λ is 18.3 × 10⁻¹⁶ Ω m² in the ab plane and 39.1 along c, with a harmonic mean of 22.3.", "The remaining notes are on the crystal's structure and ground state.", "In its magnetic order, a distortion strains the crystal by up to 0.3% and shifts atoms by up to 0.01 Å, which is averaged out in the structure that is given."]}, "run_times": {"this_property": ["r²SCAN single point with band energies, 5 runs (16 atoms, 1,000 k-points, spin-polarised): from 59 s (bands at 108 k-points) to 2.9 min (bands at 712 k-points) on 16 vCPUs (AMD EPYC), summing to 8.2 min.", "BoltzTraP2, band interpolation and Boltzmann transport, 3 runs (16 atoms, 10 bands): from 5 s (108 irreducible k-points) to 7 s (712 irreducible k-points) on 4 vCPUs (AMD EPYC), summing to 17 s.", "Together these used 2.2 vCPU-hours."]}}